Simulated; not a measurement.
{"formula": "PtIn6Ge2O9", "space_group": "Fm-3m", "property": "orbital make-up of the electronic states", "method": {"name": "r²SCAN, with Löwdin's projections of the states", "program": "our DFT code", "known_error": "In our tests on 61 crystals, our DFT code and VASP agreed within 0.05 eV on a centre and 1 point on a share nine times in ten, but another choice of orbitals often changes a share by 10 to 60% of itself, and typically moves a centre by 0.1 eV, or by 0.3 for an early metal's d and 0.7 for a metal's p."}, "notes": ["Our DFT code projects the states on free atoms' orbitals, made orthogonal by Löwdin's method, and our own script averages over energy, so counts and shares are approximate.", "A shell's centre is the mean energy of the middle 80% of its filled states, over all its element's atoms, and its marks are the means around their 10% and 90% points. Its count includes its share of the bonds, so a formally empty shell has one too.", "What a shell has below the lowest energy that is counted, as in the 2s bands of N, O and F, is left out, so its count can be short.", "Energies are from the valence-band top, and states are counted down to −12 eV, or −17 for In 5s and Ge 4s. A shell may have gaps between its marks, so its centre is a mean and needn't be a level. Weight in a distant band can pull a mark far out, and the centre too.", "The shares of the highest filled and the lowest empty state are means over any states that are degenerate with them. Those within 0.3 eV can differ, since a flatter band nearby can outweigh that state.", "The rest of the states lies in shells that aren't named, such as most elements' outer s, or in no orbital, as between the atoms. Most metals' empty p shells aren't projected on, so their neighbours' counts and shares take in part of that weight.", "These states are calculated without spin–orbit coupling, which would split In 5p and Pt 5d.", "The remaining notes are on the crystal's structure and ground state.", "The gap of an oxide of Zn, Cd, In or tetravalent Sn in r²SCAN is often half the real one."], "structure": {"cell": {"a": 10.1}, "sites": [["Pt", "4a", 0, 0, 0], ["In", "24e", 0.2615, 0, 0], ["Ge", "8c", 0.25, 0.25, 0.25], ["O", "4b", 0.5, 0.5, 0.5], ["O", "32f", 0.3504, 0.3504, 0.3504]], "relaxed_in": "r²SCAN", "starting_structure": "a measured one from the Crystallography Open Database"}, "values": {"filled_shells": {"Pt 5d": {"electrons_per_atom": 8.9, "centre_eV": -2.33, "lower_mark_eV": -3.5, "upper_mark_eV": -2.0}, "In 5s": {"electrons_per_atom": 0.9, "centre_eV": -3.97, "lower_mark_eV": -7.1, "upper_mark_eV": -0.1}, "In 5p": {"electrons_per_atom": 1.1, "centre_eV": -3.14, "lower_mark_eV": -6.3, "upper_mark_eV": -0.1}, "Ge 4s": {"electrons_per_atom": 0.6, "centre_eV": -8.62, "lower_mark_eV": -9.7, "upper_mark_eV": -6.5}, "Ge 4p": {"electrons_per_atom": 1.0, "centre_eV": -5.69, "lower_mark_eV": -7.0, "upper_mark_eV": -3.5}, "O 2p": {"electrons_per_atom": 4.9, "centre_eV": -4.04, "lower_mark_eV": -6.9, "upper_mark_eV": -1.8}}, "shares_within_0.3_eV_of_the_valence_band_top_percent": {"In 5p": 35, "In 5s": 30, "O 2p": 30, "the rest": 4}, "shares_within_0.3_eV_of_the_conduction_band_bottom_percent": {"In 5s": 49, "Pt 5d": 13, "Ge 4p": 9, "O 2p": 6, "In 5p": 5, "Ge 4s": 2, "the rest": 16}, "shares_of_the_highest_filled_state_percent": {"In 5p": 39, "O 2p": 30, "In 5s": 27, "the rest": 4}, "shares_of_the_lowest_empty_state_percent": {"In 5s": 25, "Ge 4s": 20, "In 5p": 17, "O 2p": 1, "the rest": 37}}, "ground_state": {"method": "r²SCAN", "program": "our DFT code", "energy_above_hull_meV_per_atom": 0, "magnetic_order": "none"}, "run_times": {"this_property": ["Our DFT code, r²SCAN single point with density of states (18 atoms, 5×5×5 k-mesh, 10×10×10 k-mesh for the density of states): 8 s on 16 vCPUs (AMD EPYC)."]}}